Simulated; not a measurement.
{"formula": "NaBa3RuO6", "space_group": "R-3c", "property": "effective masses", "method": {"name": "r²SCAN without spin–orbit coupling or phonons, as the bare bands' conductivity masses, averaged over each edge's carriers at 300 K", "program": "The DFT code and BoltzTraP2 26.3.1", "known_error": "We have no test on magnets or on bands as narrow as its electrons' and holes', whose masses depend strongly on the functional, and whose real carriers often hop as small polarons."}, "notes": ["A carrier's mass is the harmonic mean over directions.", "The distance to the next band is the least at one k-point, among the states within 0.1 eV of the edge.", "The moments are held in their order, which a real crystal may have lost at 300 K. Another order, even of nearly the same energy, can halve or double a heavy mass.", "Coordinates of k are in the reciprocal axes of the conventional cell.", "The remaining notes are on the crystal's structure and ground state.", "r²SCAN can choose the wrong magnetic order, or give one to a crystal that really has none."], "caution": "Some of these results are doubtful; see the notes after them.", "values": {"electron_mass_mₑ": 13, "electron_masses_by_direction_mₑ": {"in the ab plane": 12, "along c": 16}, "electron_density_of_states_mass_mₑ": 18, "effective_density_of_conduction_states_at_300_K_per_cm3": 1.9e+21, "conduction_bottom_at": "Γ", "distance_to_the_next_conduction_band_of_its_spin_eV": 0.0, "hole_mass_mₑ": 16, "hole_masses_by_direction_mₑ": {"in the ab plane": 15, "along c": 19}, "hole_density_of_states_mass_mₑ": 20, "effective_density_of_valence_states_at_300_K_per_cm3": 2.3e+21, "valence_top_at": "near k = (0.1, 0.74, 0.06)", "distance_to_the_next_valence_band_of_its_spin_eV": 0.0}, "structure": {"cell": {"a": 10.145, "c": 11.867}, "sites": [["Na", "6a", 0, 0, 0.25], ["Ba", "18e", 0.3565, 0, 0.25], ["Ru", "6b", 0, 0, 0], ["O", "36f", 0.0173, 0.1664, 0.4017]], "relaxed_in": "r²SCAN", "starting_structure": "a measured one from the Crystallography Open Database"}, "ground_state": {"method": "r²SCAN", "program": "dft", "energy_above_hull_meV_per_atom": 0, "magnetic_order": "antiferromagnetic"}, "notes_on_the_results": {"notes": ["Two bands of one spin meet at the conduction bottom.", "The gap of these bands, 1.65 eV, is well under HSE06's, 2.93, so their edges may be other states than the real ones, or have other shapes.", "The remaining notes are on the crystal's structure and ground state.", "Without a U, the gap in r²SCAN of a compound with moments on an open d shell can be several times too narrow.", "The ground state leaves out spin–orbit coupling, which is strong on Ru, and can change or remove the moments, and with them the order and any gap."]}, "run_times": {"this_property": ["r²SCAN single point with band energies, 6 runs (22 atoms, 112 k-points, spin-polarised): from 13 s (bands at 11 k-points) to 70 s (bands at 320 k-points) on 16 vCPUs (AMD EPYC), summing to 3.9 min.", "BoltzTraP2, band interpolation and Boltzmann transport (22 atoms, 12 bands, 225 irreducible k-points): 5 s on 4 vCPUs (AMD EPYC).", "Together these used 63 vCPU-minutes."]}}